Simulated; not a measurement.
{"material": "amorphous SiO₂/largely crystalline HfO₂ with an oxide layer of 50% Al and 50% Tm", "family": "dipole layers between amorphous silica and largely crystalline hafnia", "design": {"dopant": "Tm", "codopant": "Al", "share": 50}, "added_cations_1e14_per_cm2": {"Al": 3.63, "Tm": 3.63}, "method": "Learned potentials made this structure. NEP89 quenched the two films, and PET-MAD relaxed them, and then, with every mass set to 25 u, melted the middle of the stack at 5000 K, held it at 3200 K for 4.5 ps, cooled it to 1400 K in 9 ps and then to 100 K, and relaxed it. r²SCAN in our DFT code at 500 eV (PAW, Γ point, dipole correction) then relaxed it for up to 12 steps, towards 0.12 eV/Å. Atoms tagged 0 stayed where the potentials put them, and those tagged 2 moved as one body. The undoped stacks' and crystalline oxides' values were calculated beforehand in our DFT code, with the same PAW files. A threshold shift is the vacuum step of a blank, which is the same stack with a layer of HfO₂, less this stack's. The learned potential is poor for open 4f shells, so it melted Lu in place of Tm, and only the DFT relaxation tells the two apart. There Tm is trivalent, with its 4f electrons held in the core, so their levels are left out of the gap.", "check_against_measurements": "This method missed its check: for six elements, differences between mean shifts were 0.32 V off, where 0.25 was allowed and predicting no change gives 0.44. That supports a large change's direction, and not its size. The other quantities are unchecked. Measured with Al alone, in other stacks: +40 mV for each 10¹⁴/cm² (Suarez-Segovia et al., IEEE Electron Device Letters), and +0.12 V for 0.56 nm of its oxide (Zheng et al., IEEE Transactions on Electron Devices, 2022). No measured shift was compared for Tm.", "limits": "There is no silicon channel, gate metal or fixed charge, and the layer was put at the interface by hand. The potentials have no explicit long-range electrostatics. PET-MAD's energies favour large dipoles more than r²SCAN's do, so it probably exaggerates differences between layers. The slab's free faces can set its gap. The melt's height is fixed by an assumed volume for each oxide, which the added thickness mostly repeats.", "note": "This is one small glass. Its step scatters from glass to glass by 0.6 to 1.2 V, depending on the layer, so only the mean of many is a prediction. A state's shares are as our DFT code divides it among the atoms, and another division would give other shares.", "caution": "Some of these results are doubtful; see the notes after them.", "zero_of_the_shifts": "The blank only adds HfO₂ to HfO₂, which should shift nothing, yet its vacuum step lies 0.26 ± 0.05 V from that of the stack with no layer, for an unknown cause. So the zero of these shifts is unsure by about that much, and those from the blank were mostly more negative than the measured ones. This layer's mean shift is negative from the blank and positive from the stack with no layer, so the calculation doesn't show which way it moves a threshold.", "threshold_shift_of_all_cells_V": {"mean": -0.088, "standard_error": 0.086, "cells": 127, "mean_from_the_stack_with_no_layer": 0.173}, "r2SCAN": {"vacuum_step_hafnia_less_silica_eV": -1.658, "slab_gap_eV": 3.782, "highest_filled_state_shares": {"Si": 0.0, "O": 0.95, "Hf": 0.04, "Tm": 0.0, "Al": 0.01}, "lowest_empty_state_shares": {"Si": 0.0, "O": 0.43, "Hf": 0.57, "Tm": 0.0, "Al": 0.0}, "threshold_shift_V": -0.12, "largest_force_left_eV_per_angstrom": 0.088, "dopants": {"Al": {"effective_coordination_number": 4.17, "oxygen_bond_angstrom": 1.78, "share_of_its_oxygens_on_Si": 0.53, "share_of_its_oxygens_on_Hf": 0.53}, "Tm": {"effective_coordination_number": 5.27, "oxygen_bond_angstrom": 2.206, "share_of_its_oxygens_on_Si": 0.41, "share_of_its_oxygens_on_Hf": 0.59}}, "Si_O_Si_bridges": 41, "oxygens_on_one_Si": 14, "O_O_bonds": 0}, "structure_from_the_learned_potentials": {"cell_angstrom": [10.5, 10.5, 29.0], "elements": "Si O O Si O O O O O O O O O O Si O O O O Si O Si O Si O O O Si O O Si O Si Si O O O O O Si O O Si Si Si Si Si O O O O O O Si Si O O O Si Si Si Si O O O O O O Si Si O O O O O Hf O O Hf Hf O O O Hf Hf O Hf O Hf O O Hf O O O O O O O O O O Hf Hf O Hf O Hf Hf Hf O O Hf O O O O O O O O Hf O O O O O O Hf O O Hf O Hf Hf O Hf O Hf Hf Hf O O O O O Tm O Al O O O Tm O O Tm O O O Al Al O Tm Al", "tags": "01100000110010110111111101010010011001101110101111100110110000110000011012222112121222122211122222122121112111112111221112112121122211112221212211111111111111111111", "positions_angstrom": [[5.218, 5.362, 8.151], [2.403, 4.414, 12.475], [7.28, 2.324, 10.932], [4.324, 3.213, 6.262], [1.137, 1.319, 6.078], [6.629, 0.207, 6.28], [0.399, 10.289, 8.232], [4.559, 6.758, 7.592], [3.348, 3.949, 10.08], [10.256, 4.141, 12.178], [2.836, 3.386, 5.62], [2.194, 7.564, 6.808], [0.968, 8.673, 10.109], [7.838, 1.337, 8.398], [1.908, 3.482, 9.459], [0.907, 4.758, 9.438], [4.456, 1.588, 6.391], [8.826, 8.796, 9.713], [7.0, 7.206, 11.261], [7.25, 0.509, 14.842], [5.538, 5.587, 9.676], [4.689, 9.565, 9.512], [4.211, 9.954, 11.006], [6.837, 3.266, 12.19], [0.028, 6.51, 5.66], [7.935, 1.499, 16.002], [10.154, 7.907, 7.813], [9.807, 5.694, 11.869], [5.563, 3.87, 5.386], [4.366, 4.037, 7.685], [1.143, 3.292, 12.184], [4.326, 9.26, 6.439], [7.028, 4.199, 6.088], [9.8, 4.73, 9.196], [9.236, 5.73, 10.342], [3.38, 8.829, 8.804], [7.637, 2.713, 6.296], [6.075, 8.719, 9.577], [2.731, 0.686, 12.796], [1.472, 2.885, 6.356], [4.735, 5.594, 12.041], [7.454, 9.698, 11.686], [7.405, 8.594, 10.496], [0.607, 7.782, 6.49], [3.387, 5.1, 11.247], [0.201, 0.11, 6.611], [8.795, 10.497, 12.141], [7.089, 4.733, 11.578], [5.825, 1.217, 14.754], [8.214, 0.874, 13.491], [4.432, 9.602, 13.727], [1.792, 2.91, 7.948], [9.182, 0.542, 6.299], [6.096, 5.89, 11.148], [8.405, 1.913, 9.84], [9.522, 5.233, 7.709], [9.265, 0.907, 10.83], [1.383, 2.577, 10.744], [10.381, 8.952, 9.045], [7.81, 1.194, 6.796], [5.103, 0.162, 6.832], [3.623, 8.076, 7.378], [9.268, 3.216, 9.403], [10.008, 9.656, 12.704], [5.194, 0.178, 8.44], [0.514, 9.245, 5.775], [6.644, 5.122, 7.383], [0.252, 3.848, 5.883], [9.777, 5.136, 6.122], [3.47, 9.726, 12.458], [0.925, 2.328, 13.47], [8.309, 4.967, 5.4], [3.884, 3.529, 14.802], [5.512, 8.501, 21.789], [5.514, 5.782, 21.605], [2.016, 7.036, 23.187], [2.015, 5.783, 21.605], [1.813, 9.006, 17.477], [8.939, 10.239, 19.406], [5.51, 1.781, 23.178], [7.56, 1.642, 18.903], [3.761, 0.488, 23.543], [4.113, 10.096, 19.816], [7.262, 9.619, 22.075], [0.263, 4.374, 22.092], [2.01, 3.256, 21.796], [0.236, 9.719, 16.464], [7.259, 2.928, 23.612], [9.009, 1.781, 23.181], [9.012, 3.259, 21.8], [0.445, 3.658, 20.051], [4.274, 1.832, 13.816], [7.502, 4.363, 19.884], [7.261, 8.183, 23.609], [2.006, 0.532, 21.592], [9.016, 5.787, 21.611], [9.009, 0.534, 21.592], [2.014, 8.503, 21.788], [0.199, 9.251, 19.948], [0.26, 2.928, 23.614], [5.511, 0.53, 21.591], [0.964, 6.21, 15.026], [3.762, 4.371, 22.085], [1.654, 2.018, 19.867], [9.452, 4.437, 15.327], [5.314, 8.447, 18.991], [3.764, 8.184, 23.608], [1.746, 7.951, 19.163], [7.57, 5.302, 18.078], [0.188, 5.399, 16.813], [3.707, 6.84, 15.321], [3.648, 7.498, 19.407], [5.513, 7.035, 23.188], [6.675, 3.915, 17.083], [0.184, 0.959, 15.482], [3.689, 2.519, 19.977], [7.259, 0.486, 23.548], [3.766, 5.739, 23.56], [1.97, 1.69, 18.042], [9.356, 4.081, 17.932], [1.0, 6.401, 18.362], [3.763, 9.619, 22.071], [0.593, 6.663, 11.97], [5.331, 2.796, 12.445], [7.263, 5.74, 23.565], [7.204, 9.478, 15.204], [9.013, 8.506, 21.797], [10.185, 1.322, 19.349], [9.078, 3.042, 19.548], [5.513, 3.255, 21.793], [0.27, 5.74, 23.568], [2.009, 1.781, 23.18], [2.04, 4.376, 16.541], [5.13, 1.271, 19.643], [2.755, 5.278, 14.877], [5.042, 9.122, 17.241], [0.264, 9.621, 22.073], [0.258, 0.486, 23.548], [9.015, 7.038, 23.193], [7.821, 7.93, 16.345], [7.262, 4.373, 22.09], [7.687, 3.552, 13.6], [3.76, 2.929, 23.609], [0.267, 8.184, 23.607], [6.682, 7.14, 18.135], [2.876, 6.406, 10.513], [3.672, 8.918, 15.639], [8.99, 9.557, 17.59], [6.864, 2.195, 17.278], [9.68, 8.358, 15.478], [2.411, 8.501, 12.408], [2.993, 1.115, 15.348], [3.34, 2.581, 16.811], [9.033, 6.527, 17.297], [5.2, 1.699, 17.669], [9.44, 2.494, 14.619], [8.945, 6.212, 13.115], [7.284, 6.375, 15.296], [7.058, 9.591, 19.911], [1.577, 0.724, 14.3], [1.792, 7.578, 11.063], [1.564, 9.443, 14.807], [0.329, 7.983, 13.727], [8.173, 5.208, 14.357]]}, "structure_after_r2SCAN": {"cell_angstrom": [10.5, 10.5, 29.0], "elements": "Si O O Si O O O O O O O O O O Si O O O O Si O Si O Si O O O Si O O Si O Si Si O O O O O Si O O Si Si Si Si Si O O O O O O Si Si O O O Si Si Si Si O O O O O O Si Si O O O O O Hf O O Hf Hf O O O Hf Hf O Hf O Hf O O Hf O O O O O O O O O O Hf Hf O Hf O Hf Hf Hf O O Hf O O O O O O O O Hf O O O O O O Hf O O Hf O Hf Hf O Hf O Hf Hf Hf O O O O O Tm O Al O O O Tm O O Tm O O O Al Al O Tm Al", "tags": "01100000110010110111111101010010011001101110101111100110110000110000011012222112121222122211122222122121112111112111221112112121122211112221212211111111111111111111", "positions_angstrom": [[5.218, 5.362, 8.151], [2.481, 4.424, 12.428], [7.433, 2.373, 10.912], [4.324, 3.213, 6.262], [1.137, 1.319, 6.078], [6.629, 0.207, 6.28], [0.399, 10.289, 8.232], [4.559, 6.758, 7.592], [3.402, 3.925, 10.05], [10.337, 4.097, 12.176], [2.836, 3.386, 5.62], [2.194, 7.564, 6.808], [0.989, 8.651, 10.079], [7.838, 1.337, 8.398], [1.946, 3.477, 9.45], [0.96, 4.769, 9.429], [4.456, 1.588, 6.391], [8.838, 8.775, 9.702], [7.012, 7.22, 11.259], [7.441, 0.422, 14.738], [5.587, 5.553, 9.676], [4.715, 9.544, 9.483], [4.287, 9.95, 10.974], [6.944, 3.26, 12.179], [0.028, 6.51, 5.66], [8.14, 1.381, 15.906], [10.154, 7.907, 7.813], [9.891, 5.649, 11.836], [5.563, 3.87, 5.386], [4.366, 4.037, 7.685], [1.246, 3.286, 12.171], [4.326, 9.26, 6.439], [7.028, 4.199, 6.088], [9.852, 4.699, 9.173], [9.254, 5.655, 10.336], [3.38, 8.829, 8.804], [7.637, 2.713, 6.296], [6.092, 8.682, 9.518], [2.804, 0.649, 12.734], [1.472, 2.885, 6.356], [4.763, 5.602, 12.034], [7.463, 9.733, 11.616], [7.407, 8.591, 10.463], [0.607, 7.782, 6.49], [3.45, 5.095, 11.191], [0.201, 0.11, 6.611], [8.873, 10.434, 12.045], [7.124, 4.757, 11.624], [6.018, 1.133, 14.66], [8.381, 0.843, 13.395], [4.533, 9.623, 13.653], [1.792, 2.91, 7.948], [9.182, 0.542, 6.299], [6.132, 5.889, 11.149], [8.497, 1.894, 9.801], [9.522, 5.233, 7.709], [9.351, 0.849, 10.746], [1.443, 2.564, 10.73], [10.381, 8.952, 9.045], [7.81, 1.194, 6.796], [5.103, 0.162, 6.832], [3.623, 8.076, 7.378], [9.399, 3.155, 9.326], [10.037, 9.513, 12.577], [5.194, 0.178, 8.44], [0.514, 9.245, 5.775], [6.644, 5.122, 7.383], [0.252, 3.848, 5.883], [9.777, 5.136, 6.122], [3.535, 9.692, 12.402], [1.084, 2.322, 13.459], [8.309, 4.967, 5.4], [4.058, 3.449, 14.688], [5.774, 8.44, 21.628], [5.776, 5.722, 21.444], [2.278, 6.976, 23.026], [2.277, 5.722, 21.444], [2.097, 8.958, 17.33], [9.189, 10.187, 19.282], [5.772, 1.72, 23.017], [7.796, 1.576, 18.793], [4.022, 0.428, 23.382], [4.347, 10.001, 19.688], [7.523, 9.558, 21.914], [0.525, 4.313, 21.932], [2.272, 3.196, 21.635], [0.451, 9.655, 16.369], [7.521, 2.868, 23.451], [9.271, 1.721, 23.02], [9.274, 3.199, 21.639], [0.696, 3.616, 19.893], [4.443, 1.706, 13.732], [7.758, 4.311, 19.712], [7.523, 8.122, 23.448], [2.268, 0.472, 21.431], [9.278, 5.727, 21.45], [9.271, 0.474, 21.431], [2.276, 8.443, 21.628], [0.467, 9.208, 19.786], [0.522, 2.867, 23.453], [5.772, 0.47, 21.43], [1.195, 6.149, 14.895], [4.024, 4.31, 21.924], [1.887, 1.966, 19.697], [9.637, 4.419, 15.232], [5.599, 8.338, 18.899], [4.026, 8.124, 23.446], [2.028, 7.904, 19.028], [7.814, 5.216, 17.868], [0.43, 5.367, 16.679], [3.924, 6.839, 15.22], [3.917, 7.391, 19.242], [5.775, 6.974, 23.027], [6.87, 3.789, 16.95], [0.352, 0.913, 15.434], [3.947, 2.449, 19.792], [7.521, 0.426, 23.387], [4.028, 5.679, 23.399], [2.177, 1.687, 17.874], [9.612, 4.006, 17.768], [1.247, 6.389, 18.227], [4.025, 9.559, 21.91], [0.691, 6.601, 11.862], [5.447, 2.743, 12.384], [7.525, 5.679, 23.404], [7.426, 9.38, 15.051], [9.275, 8.445, 21.636], [10.43, 1.271, 19.212], [9.326, 3.0, 19.392], [5.775, 3.195, 21.632], [0.532, 5.68, 23.407], [2.271, 1.72, 23.018], [2.306, 4.385, 16.457], [5.373, 1.174, 19.49], [2.999, 5.255, 14.771], [5.384, 9.013, 17.135], [0.526, 9.561, 21.912], [0.52, 0.426, 23.387], [9.277, 6.978, 23.032], [8.026, 7.898, 16.296], [7.524, 4.313, 21.929], [7.804, 3.519, 13.584], [4.022, 2.868, 23.448], [0.529, 8.124, 23.446], [6.961, 7.051, 18.093], [2.978, 6.396, 10.417], [3.849, 8.914, 15.622], [9.195, 9.503, 17.478], [7.088, 2.085, 17.166], [9.889, 8.288, 15.406], [2.513, 8.441, 12.326], [3.191, 1.056, 15.304], [3.623, 2.597, 16.72], [9.293, 6.488, 17.196], [5.439, 1.552, 17.525], [9.598, 2.456, 14.545], [9.056, 6.198, 13.088], [7.443, 6.269, 15.356], [7.306, 9.532, 19.776], [1.747, 0.722, 14.277], [1.872, 7.548, 10.961], [1.722, 9.42, 14.704], [0.488, 7.928, 13.63], [8.309, 5.166, 14.321]]}, "notes_on_the_results": {"known_limit": "Where our DFT code holds a lanthanide's 4f shell in the core, it uses pslibrary's PAW files with an added f projector. That projector was set by agreement with VASP, so a repeat in VASP isn't wholly independent. "}, "run_times": ["melt and quench of 2 cells with the learned potential PET-MAD, 64 runs (164 atoms): 3,037 to 5,929 s each on 4 vCPUs (AMD EPYC, Intel Xeon).", "r²SCAN relaxation in our DFT code, 127 runs (164 atoms): 94 to 840 s each on 16 vCPUs (AMD EPYC, Intel Xeon).", "HSE06 single point in our DFT code, 4 runs (164 atoms): 530 to 1,198 s each on 16 vCPUs (AMD EPYC, Intel Xeon)."]}